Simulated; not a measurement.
{"formula": "BaIrO3", "space_group": "C2/c", "property": "Bader charges", "method": {"name": "r²SCAN, with Bader's analysis of the density", "program": "our DFT code", "known_error": "In our tests on over 100 crystals, our DFT code's and VASP's mean charges of an element differed by 0.01 e in the median, and by about 0.3 e at most, in perchlorates, where our DFT code's match a calculation with all the electrons."}, "notes": ["Sites are numbered by element in the order of the structure's list, and are given only where an element's atoms differ by 0.05 e or more.", "A Bader charge is not an oxidation state: in a salt it's usually smaller, and in an alloy it also counts how the atoms share the space.", "Our own script averages the atoms' charges, and gives any maximum of the density on a bond between two like atoms of a non-metal or metalloid to those atoms.", "Electrons between the atoms, as in an electride, count as an atom's unless the density has a maximum there.", "The values leave out spin–orbit coupling.", "The remaining notes are on the crystal's structure and ground state.", "The measured crystal that matches it was made under high pressure, and may be only metastable at normal pressure.", "A real form can lie above another if it is made at high pressure or temperature. DFT can also misrank two forms, as r²SCAN puts rutile above anatase, and hcp Co above bcc.", "Without a U, r²SCAN can turn an insulating oxide or halide with moments into a metal.", "The magnetic orders were compared without spin–orbit coupling, which is strong on Ir, and can change which is lowest.", "r²SCAN can give a metal moments that are too large, or that the real one lacks, and can choose the wrong order."], "caution": "The crystal's structure or ground state is in some doubt; see the notes after the results.", "structure": {"cell": {"a": 5.759, "b": 9.905, "c": 14.414, "beta": 91.91}, "sites": [["Ba", "4e", 0, 0.0038, 0.25], ["Ba", "8f", 0.0097, 0.3336, 0.5937], ["Ir", "4a", 0, 0, 0], ["Ir", "8f", 0.0102, 0.3349, 0.1546], ["O", "4e", 0, 0.4858, 0.25], ["O", "8f", 0.0459, 0.1548, 0.0874], ["O", "8f", 0.2021, 0.0892, 0.9079], ["O", "8f", 0.2196, 0.4097, 0.4429], ["O", "8f", 0.2765, 0.2367, 0.7425]], "relaxed_in": "r²SCAN", "starting_structure": "a measured one from the Crystallography Open Database"}, "values": {"mean_charges_e": {"Ba": 1.61, "Ir": 1.7, "O": -1.1}, "charges_of_unlike_sites_e": {"Ir1": 1.88, "Ir2": 1.61, "O1": -1.08, "O2": -1.12, "O3": -1.13, "O4": -1.11, "O5": -1.06}, "mean_basin_volumes_Å3": {"Ba": 21.4, "Ir": 12.2, "O": 11.6}}, "ground_state": {"method": "r²SCAN", "program": "our DFT code", "energy_above_hull_meV_per_atom": 36, "magnetic_order": "ferromagnetic"}, "notes_on_the_results": {"notes": ["The remaining notes are on the crystal's structure and ground state.", "The crystal lies 36 meV per atom above another structure of this formula, one from our own calculations in space group Pnma.", "Spin–orbit coupling takes the ground state's density of states at the Fermi level from 0.40 to 0.49 per eV per atom.", "Spin–orbit coupling takes the ground state's largest spin moment from 0.64 to 0.29 μB."]}, "run_times": {"this_property": ["Our DFT code, r²SCAN single point with Bader charges (30 atoms, 256 k-points, spin-polarised): 3.7 min on 16 vCPUs (AMD EPYC)."]}}